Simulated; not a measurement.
{"formula": "V4O7", "space_group": "P-1", "property": "magnetic ordering temperature, exchange couplings and magnons", "method": {"name": "r²SCAN+U (U = 1 eV on V) fit to collinear orders' energies, with a classical Monte Carlo", "program": "The DFT code and UppASD 6.0.2", "known_error": "On oxides and fluorides with a U it was mostly too low, and came within a quarter of the measured ordering temperature for 7 of 9 in our first test but only 1 of 11 in a second, where it gave 0.1 to 2 times the measured one, and it was far too high for a ferromagnetic iodide."}, "notes": ["The Curie–Weiss temperature is much rougher than an ordering temperature, and can have the wrong sign where couplings compete.", "With a U the couplings and magnons may still be too strong. Classical spins order too low, which can hide that in the temperature.", "An element's sites are numbered as they come in the structure.", "The remaining notes are on the crystal's structure and ground state.", "In our tests on oxides, the gap in r²SCAN with a U missed measured ones by 0.5 eV on average, and was about as often too wide as too narrow.", "r²SCAN+U can choose the wrong magnetic order, or give one to a crystal that really has none."], "caution": "Some of these results are doubtful; see the notes after them.", "values": {"curie_temperature_K": null}, "structure": {"cell": {"a": 5.553, "b": 6.854, "c": 6.966, "alpha": 63.31, "beta": 71.54, "gamma": 76.48}, "sites": [["V", "2i", 0.193, 0.0972, 0.2565], ["V", "2i", 0.1868, 0.102, 0.7542], ["V", "2i", 0.2754, 0.6319, 0.5925], ["V", "2i", 0.2776, 0.6259, 0.0893], ["O", "2i", 0.03, 0.1689, 0.0155], ["O", "2i", 0.0852, 0.4001, 0.2513], ["O", "2i", 0.1656, 0.7726, 0.302], ["O", "2i", 0.2008, 0.944, 0.5727], ["O", "2i", 0.3576, 0.3294, 0.5929], ["O", "2i", 0.4041, 0.525, 0.8496], ["O", "2i", 0.4528, 0.8902, 0.8708]], "relaxed_in": "r²SCAN+U (U = 1 eV on V)", "starting_structure": "a measured one from the Crystallography Open Database"}, "measured": ["The measured magnetic order is antiferromagnetic (quoted by Hu et al., Chemical Reviews, 2023).", "A real order can be non-collinear, or repeat over a longer distance than any of the few arrangements that are calculated."], "ground_state": {"method": "r²SCAN+U", "program": "dft", "energy_above_hull_meV_per_atom": 0, "magnetic_order": "ferromagnetic"}, "notes_on_the_results": {"notes": ["The fit is too poor for any of the figures below to be given as a value. Such a misfit comes from couplings of more than two spins, from orbitals that are filled differently in different orders, or from longer couplings than could be fitted.", "The couplings are from the energies of collinear orders, with the relaxed crystal held. 38 runs were made, in cells of up to 44 atoms, of which 6 are left out, for moments that changed their sizes or directions. The k-meshes have 48 to 96 points.", "They are fitted to E = −Σ J e·e over pairs of unit vectors, so a positive J favours parallel spins. There are 8 couplings, out to 3.4 Å, which take in those of longer bonds. Of the couplings, 7 are too small to tell from none, and taken as none. The fit has no separate term for 2 bonds within that reach. The fit misses the energies by 8.7 meV per spin, where those energies span 49 meV per spin. The spins are V1 2.0, V2 1.0, V3 2.0 and V4 1.0 μB, by the orders' net moments.", "The chief couplings in meV, each with the first atom's number of such neighbours: V1–V4 +20.4 (1 at 3.37 Å).", "All of one atom's couplings add up to: V1 +20.4, V2 0.00, V3 0.00, V4 +20.4 meV.", "In the model this order is stable against every small turn, so no spiral, canting or other order lies lower.", "In a classical Monte Carlo (UppASD) it is disordered even at a twenty-fifth of the 79 K of mean field, so no ordering temperature or magnons are given. Its couplings of over a twentieth of the strongest join the spins only into small groups. The Curie–Weiss temperature is +31 K.", "With the same couplings, quantum spins that all had one S would have mean-field and Curie–Weiss temperatures (S + 1)/S times as large as these classical ones. But the model's moments differ in size, and if the real spins do too, no such factor holds.", "The remaining notes are on the crystal's structure and ground state.", "Learned potentials relaxed some other structures of this formula and put them higher, and DFT didn't calculate them, so one may still be lower."]}, "run_times": {"this_property": ["r²SCAN+U single point, 38 runs (spin-polarised): from 22 s (22 atoms, 96 k-points) to 3.0 min (44 atoms, 48 k-points) on 16 vCPUs, summing to 40 min.", "UppASD, classical Heisenberg Monte Carlo temperature scan with the model's ground state and spin waves (8 spins and 2 couplings per cell, supercells of some thousands of spins): 5 s on 16 vCPUs (Intel Xeon).", "Together these used 11 vCPU-hours."]}}